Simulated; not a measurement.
{"material": "Two layers of MoSe₂, parallel, under a vertical pressure of 2 GPa", "series": ["Two layers of MoSe₂, parallel: the vertical pressure changes"], "method": "Plane-wave PAW DFT in VASP, with static nuclei and a dipole correction, for a free-standing stack. It's relaxed in r²SCAN+rVV10 at 380 eV and 12×12 k-points, and again in each of rev-vdW-DF2, optB86b-vdW and LDA, on that method's own lattice. The lattice is the lone layer's. HSE06-D3(BJ) gives single points on the r²SCAN+rVV10 structures, at 350 eV and 9×9 k-points. Levels are generalised Kohn–Sham ones, on the mesh and the lines of symmetry, or for HSE06 on its mesh and at the main method's edges and valleys. Spin–orbit coupling is left out unless it's named, and starts with spin were tried in r²SCAN+rVV10. Each layer's type of structure is assumed, and it may never have been made in that form. The whole upper layer is shifted along the cell's long diagonal, and at each shift only its mean place in the plane is held. Each stacking keeps its symmetry, which in the hollows is threefold. Barriers and stresses are read from a Fourier series through those energies and slopes. The pressure is a constant force on the outermost atoms, whose work the energies include. Real bilayers switch by moving their walls, so the barrier gives no coercive field. The FFT grids are set by hand, so that compared runs share them, and VASP warns wherever one is under its accurate size.", "definitions": "In the eclipsed stacking the facing anions lie over each other, and the hollow ones are a third and two thirds of the cell's long diagonal from it. A stacking's letters are its planes' sites from the bottom, with capitals for the anions and a space between layers. Two layers are parallel if the sites run the same way from the first plane of each to its second. The binding energy is against the layers alone on the same lattice, per area of one interface, and a spacing is between the facing planes of atoms. The potential's step is the electrostatic potential in the vacuum above less that below, and so is positive where the dipole points up. An electron's vacuum level is that much higher below than above. The polarisation is the dipole per area, which is ε₀ times the step. The moved electrons are those that cross the middle of a gap as the layers are put together.", "known_errors": ["Against measurements, r²SCAN+rVV10's mean absolute error, as a share of their mean, is 16% for the steps of BN's and four dichalcogenides' parallel stacks of 2 to 6 layers (chiefly Wang et al., arXiv:2108.07659, and Cao et al., arXiv:2407.20303; 14 values, mostly too low; 18% in changes between like cases, with 13 of 16 the right way; mark met); 2.8% for a BN bilayer's steps up to 1.7 GPa (arXiv:2609.30491; 5 values, mostly too high; 13% in changes between like cases, with 10 of 10 the right way; mark met); 6% for the splittings at K between the layers of WSe₂ (2 values; 36% in changes between like cases, with 1 of 1 the right way; mark met); 7% for bilayers' shear modes (10 values, mostly too low; 29% in changes between like cases, with 4 of 4 the right way; mark met); 6% for their breathing modes (7 values, mostly too low; 48% in changes between like cases, with 5 of 5 the right way; mark met); 51% for a shear wall's width in WS₂ (Weston et al., arXiv:1911.12664, who don't define it; 1 value, too high; mark missed); 0.3% for hexagonal layers' lattice constants, against their bulk crystals' (11 values, mostly too high; 2.2% in changes between like cases, with 53 of 53 the right way; mark met); 1.6% for the distances between layers' middles, against their bulk crystals' (13 values, mostly too high; 3.4% in changes between like cases, with 67 of 67 the right way; mark met). The marks are our own, and were set beforehand.", "Barriers and binding energies weren't checked against measurements. In an early sample of these bilayers, the bridge's energy differs from the RPA's by 6% (40 cases, and 30% at worst) in r²SCAN+rVV10, and by 77% (40 cases, mostly above, and 124% at worst) in HSE06-D3(BJ). Neither the RPA nor HSE06-D3(BJ) has its own spacings, on which that energy depends steeply.", "The LDA has no long-range dispersion. Its binding energies in an early sample of bilayers differ from r²SCAN+rVV10's by 34% (144 cases, mostly below, and 50% at worst).", "In an early sample, Quantum ESPRESSO differs from VASP by 7% (47 cases, mostly below, and at worst −9.9 against +1.9 mV) in the step, and 11% (56 cases, mostly below, and 18% at worst) in the bridge's energy. Each such percentage is the sum of the differences' sizes over the sum of the values'. A later case can differ by more than the sample's worst.", "A Janus layer's own step differs between the codes through Quantum ESPRESSO's potentials, which were made for PBE. In one MoSSe layer its step is 11% under VASP's with PseudoDojo's and 5% over with SG15's, while harder potentials move VASP's by under 2%.", "Band edges and gaps weren't checked against measurements. These methods' gaps, HSE06's included, are usually under a free layer's quasiparticle gap."], "layers_from_the_bottom": [{"layer": "MoSe₂", "structure": "trigonal prismatic (H)", "r²SCAN+rVV10": {"own_lattice_constant_A": 3.302, "strain_percent": 0.0, "size_of_its_own_step_V": 0.0}}], "symmetry": "The two hollow stackings are each other's mirror images, with the same energy and opposite dipoles. So only the first is listed, and the bridge and the eclipsed stacking have no vertical dipole.", "lattice_constant_A": {"r²SCAN+rVV10": 3.302, "rev-vdW-DF2": 3.294, "optB86b-vdW": 3.291, "LDA": 3.244}, "stackings": {"first hollow": {"sites": "AbA BcB", "spacing_A": {"r²SCAN+rVV10": 3.034, "rev-vdW-DF2": 2.947, "optB86b-vdW": 2.955, "LDA": 2.848}, "potential's_step_mV": {"r²SCAN+rVV10": -74.0, "rev-vdW-DF2": -79.5, "optB86b-vdW": -77.5, "LDA": -96.0, "HSE06-D3(BJ)": -73.0}, "upward_force_left_on_the_upper_layer_eV_per_A_per_cell": {"HSE06-D3(BJ)": -0.196}, "electrons_moved_up_1e12_per_cm2": {"r²SCAN+rVV10": [2.46]}, "rise_of_the_mean_potential_at_the_atoms_between_the_layers_mV": {"r²SCAN+rVV10": -70.7, "rev-vdW-DF2": -75.3, "rev-vdW-DF2 with spin–orbit coupling": -75.2, "optB86b-vdW": -73.3, "LDA": -90.4, "HSE06": -70.2}, "shear_mode_of_rigid_layers_per_cm": {"r²SCAN+rVV10": 21.8, "rev-vdW-DF2": 23.6, "optB86b-vdW": 23.3, "LDA": 26.1}, "breathing_mode_of_rigid_layers_per_cm": {"r²SCAN+rVV10": 38.7, "rev-vdW-DF2": 40.1, "optB86b-vdW": 39.7, "LDA": 41.6}, "gap_eV": {"r²SCAN+rVV10": 1.155, "rev-vdW-DF2": 1.002, "rev-vdW-DF2 with spin–orbit coupling": 0.983, "optB86b-vdW": 1.024, "LDA": 0.913, "HSE06": 1.537}, "valence_and_conduction_edges_against_the_vacuum_above_eV": {"r²SCAN+rVV10": [-5.249, -4.094], "rev-vdW-DF2": [-5.22, -4.218], "rev-vdW-DF2 with spin–orbit coupling": [-5.208, -4.225], "optB86b-vdW": [-5.184, -4.16], "LDA": [-5.16, -4.248], "HSE06": [-5.441, -3.904]}, "their_places": {"r²SCAN+rVV10": ["Γ, with 46% and 54% on the layers from the bottom", "K, with 100% and 0% on the layers from the bottom"], "rev-vdW-DF2 with spin–orbit coupling": ["Γ, with 46% and 54% on the layers from the bottom", "0.56 of the way from Γ to K, with 61% and 39% on the layers from the bottom"], "HSE06": ["Γ, with 47% and 53% on the layers from the bottom", "K, with 100% and 0% on the layers from the bottom"]}, "splitting_of_the_top_two_filled_levels_at_K_meV": {"r²SCAN+rVV10": 82.0, "rev-vdW-DF2": 89.0, "rev-vdW-DF2 with spin–orbit coupling": 90.0, "optB86b-vdW": 87.0, "LDA": 110.0, "HSE06": 82.0}}, "bridge": {"sites": "midway between the hollows", "energy_over_the_first_hollow_meV_per_cell": {"r²SCAN+rVV10": 27.24, "LDA": 35.85, "HSE06-D3(BJ)": 43.0}, "spacing_A": {"r²SCAN+rVV10": 3.133, "LDA": 2.975}, "upward_force_left_on_the_upper_layer_eV_per_A_per_cell": {"HSE06-D3(BJ)": -0.178}}, "eclipsed": {"sites": "AbA AbA", "energy_over_the_first_hollow_meV_per_cell": {"r²SCAN+rVV10": 140.64, "optB86b-vdW": 145.36, "LDA": 154.45, "HSE06-D3(BJ)": 211.97}, "spacing_A": {"r²SCAN+rVV10": 3.604, "rev-vdW-DF2": 3.546, "optB86b-vdW": 3.552, "LDA": 3.52}, "upward_force_left_on_the_upper_layer_eV_per_A_per_cell": {"HSE06-D3(BJ)": -0.138}}}, "sliding_between_the_hollows": {"change_in_the_step_from_the_first_to_the_second_mV": {"r²SCAN+rVV10": 148.0, "rev-vdW-DF2": 158.9, "optB86b-vdW": 154.9, "LDA": 192.0, "HSE06-D3(BJ)": 146.0}, "half_the_change_in_polarisation_pC_per_m": {"r²SCAN+rVV10": 0.655, "rev-vdW-DF2": 0.704, "optB86b-vdW": 0.686, "LDA": 0.85, "HSE06-D3(BJ)": 0.647}, "methods_agree_on_that_change's_sign": "yes", "barrier_from_the_lower_hollow_meV_per_cell": {"r²SCAN+rVV10": 27.24, "LDA": 35.85}, "barrier_from_the_lower_hollow_meV_per_A2": {"r²SCAN+rVV10": 2.884, "LDA": 3.934}, "largest_shear_stress_out_of_the_lower_hollow_MPa": {"r²SCAN+rVV10": 758.0, "optB86b-vdW": 852.0, "LDA": 1065.0}}, "lone_wall_between_opposite_domains": {"model": "These are worked out from each method's sliding curve and the layer's stiffness, by the continuum Frenkel–Kontorova model of two flat sheets that share the strain, and not from a cell with a wall in it. A shear wall runs along the slip, and a tensile one across it. The width is the slip over its steepest gradient.", "layer's_C11_and_C12_N_per_m": {"r²SCAN+rVV10": [121.0, 28.0], "rev-vdW-DF2": [115.6, 25.0], "optB86b-vdW": [116.4, 25.3], "LDA": [124.4, 26.0]}, "shear_wall's_energy_eV_per_nm": {"r²SCAN+rVV10": 1.158, "rev-vdW-DF2": 1.22, "optB86b-vdW": 1.211, "LDA": 1.377}, "shear_wall's_width_nm": {"r²SCAN+rVV10": 3.02, "rev-vdW-DF2": 2.79, "optB86b-vdW": 2.83, "LDA": 2.62}, "tensile_wall's_energy_eV_per_nm": {"r²SCAN+rVV10": 1.868, "rev-vdW-DF2": 1.95, "optB86b-vdW": 1.935, "LDA": 2.19}, "tensile_wall's_width_nm": {"r²SCAN+rVV10": 4.88, "rev-vdW-DF2": 4.46, "optB86b-vdW": 4.52, "LDA": 4.16}}, "r²SCAN+rVV10_along_the_long_diagonal": {"shift_from_the_eclipsed_stacking_A": [0.0, 0.953, 1.907, 2.383, 2.86], "energy_meV_per_cell": [140.64, 85.01, 0.0, 15.27, 27.24], "spacing_A": [3.604, 3.363, 3.034, 3.091, 3.133], "potential's_step_mV": [0.0, -14.1, -74.0, -48.6, 0.0]}, "r²SCAN+rVV10_structure_in_the_first_hollow": {"cell_A": [[2.8598, -1.6511, 0.0], [2.8598, 1.6511, 0.0], [0.0, 0.0, 24.0]], "fractional_positions": {"Se": "0.0000 0.0000 0.2989; 0.0000 0.0000 0.4368; 0.3333 0.3333 0.5632; 0.3333 0.3333 0.7011", "Mo": "0.3333 0.3333 0.3678; 0.6667 0.6667 0.6322"}}, "run_times": ["r²SCAN+rVV10 relaxation in VASP, 5 runs (3 to 6 atoms): 43 to 510 s each on 8 vCPUs (AMD EPYC).", "r²SCAN+rVV10 relaxation in VASP, 6 runs (3 to 6 atoms): 89 to 850 s each on 16 vCPUs (AMD EPYC, Intel Xeon).", "r²SCAN+rVV10 single point and bands in VASP (6 atoms): 123 s on 16 vCPUs (AMD EPYC).", "r²SCAN+rVV10 single points in VASP (6 atoms): 357 s on 8 vCPUs (AMD EPYC).", "rev-vdW-DF2 relaxation in VASP, 9 runs (3 to 6 atoms): 32 to 332 s each on 8 vCPUs (AMD EPYC, Intel Xeon).", "rev-vdW-DF2 single point and bands in VASP (6 atoms): 77 s on 8 vCPUs (AMD EPYC).", "rev-vdW-DF2 single point and bands with spin–orbit coupling in VASP (6 atoms): 229 s on 16 vCPUs (Intel Xeon).", "rev-vdW-DF2 single points in VASP (6 atoms): 161 s on 8 vCPUs (Intel Xeon).", "optB86b-vdW relaxation in VASP, 9 runs (3 to 6 atoms): 19 to 399 s each on 8 vCPUs (AMD EPYC).", "optB86b-vdW single point and bands in VASP (6 atoms): 118 s on 8 vCPUs (AMD EPYC).", "optB86b-vdW single points in VASP (6 atoms): 144 s on 8 vCPUs (AMD EPYC).", "LDA relaxation in VASP, 9 runs (3 to 6 atoms): 19 to 207 s each on 8 vCPUs (AMD EPYC, Intel Xeon).", "LDA single point and bands in VASP (6 atoms): 60 s on 8 vCPUs (AMD EPYC).", "LDA single points in VASP (6 atoms): 135 s on 8 vCPUs (Intel Xeon).", "HSE06-D3(BJ) single point in VASP, 3 runs (6 atoms): 532 to 935 s each on 32 vCPUs (AMD EPYC).", "r²SCAN+rVV10 single points with spin in VASP (6 atoms): 392 s on 8 vCPUs (AMD EPYC).", "r²SCAN+rVV10 single points of the layers, together and alone, in VASP (6 atoms): 239 s on 8 vCPUs (Intel Xeon)."]}